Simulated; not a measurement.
{"formula": "Cs2Sb", "space_group": "Pnma", "property": "the gap, split-off energies, and Rashba and valley splittings of an insulator", "method": {"name": "a study of the band edges with spin–orbit coupling, starting from the crystal as relaxed in r²SCAN+rVV10", "program": "dft", "settings": {"functional": "r2SCAN"}, "run_in": "r²SCAN with spin–orbit coupling", "as_run": ["The DFT code calculated the crystal again in r²SCAN with spin–orbit coupling, self-consistently and with no atom moved."], "in_general": "The DFT code finds the band edges self-consistently with spin–orbit coupling, on the ground state's structure. A Rashba or other linear coefficient is half the slope at which the spins' branches part, from where time reversal joins them. In r²SCAN, split-off energies lie typically 5% under the measurements in Carrier and Wei (arXiv:cond-mat/0403409). One giant Rashba splitting matches Sakano's photoemission (arXiv:1205.3005). The gaps are too narrow. The DFT code gives the levels and spins. Our own scripts take their differences and slopes, and take the crystal field out of a split-off energy by Hopfield's model."}, "notes": ["The DFT code calculated the crystal again in r²SCAN with spin–orbit coupling, self-consistently and with no atom moved.", "The crystal has an inversion, which with time reversal keeps every level twofold, so no band's spins are split."], "values": {"band_gap_with_spin–orbit_coupling_in_r²SCAN_in_eV": 0.58, "split-off_energy_of_the_valence_edge_in_r²SCAN_in_eV": null, "spin_splitting_at_the_valence_edge_in_r²SCAN_in_meV": 0, "linear_coefficient_of_the_valence_edge's_spin_splitting_in_r²SCAN_in_eV_Å": 0, "share_of_Rashba's_pattern_in_the_valence_edge's_spins_in_r²SCAN_in_%": 0, "share_of_the_valence_edge's_spins_on_one_axis_in_r²SCAN_in_%": null, "overall_share_of_the_valence_edge's_spins_on_one_axis_in_r²SCAN_in_%": null, "split-off_energy_of_the_conduction_edge_in_r²SCAN_in_eV": null, "spin_splitting_at_the_conduction_edge_in_r²SCAN_in_meV": 0, "linear_coefficient_of_the_conduction_edge's_spin_splitting_in_r²SCAN_in_eV_Å": 0, "share_of_Rashba's_pattern_in_the_conduction_edge's_spins_in_r²SCAN_in_%": 0, "share_of_the_conduction_edge's_spins_on_one_axis_in_r²SCAN_in_%": null, "overall_share_of_the_conduction_edge's_spins_on_one_axis_in_r²SCAN_in_%": null, "valley_splitting_of_the_valence_edge_in_r²SCAN_in_meV": 0}, "structure": {"cell": {"a": 16.051, "b": 6.346, "c": 11.129}, "sites": [["Cs", "4c", 0.0048, 0.25, 0.1727], ["Cs", "4c", 0.207, 0.25, 0.9123], ["Cs", "4c", 0.255, 0.25, 0.245], ["Cs", "4c", 0.4416, 0.25, 0.918], ["Sb", "4c", 0.1665, 0.25, 0.569], ["Sb", "4c", 0.347, 0.25, 0.5959]], "relaxed_in": "r²SCAN+rVV10", "starting_structure": "a measured one from the Crystallography Open Database"}, "notes_on_the_results": {"notes": ["Band gap with the coupling: 0.58 eV, indirect, from a point near k = (0.5, 0.29, 0) to Γ, against 0.64 eV without it. At the conduction edge's k-point the direct gap is only 72 meV wider. Here k is in the reciprocal axes of the conventional cell.", "Without the coupling, neither edge is a threefold level that lies clear of the other bands, so no split-off energy is given."]}, "run_times": {"this_calculation": ["r²SCAN single point (24 atoms, 8 k-points): 16 s on 4 vCPUs (AMD EPYC).", "r²SCAN single point (24 atoms, 36 k-points): 10 s on 16 vCPUs (AMD EPYC).", "r²SCAN single point with band energies, 3 runs (24 atoms, 24 k-points): from 12 s (bands at 10 k-points) to 26 s (bands at 55 k-points) on 16 vCPUs (AMD EPYC), summing to 51 s.", "r²SCAN+SOC single point with band energies (24 atoms, 16 k-points, with a search for the band edges over many further k-points): 38 s on 16 vCPUs (AMD EPYC).", "Together these used 27 vCPU-minutes."]}}